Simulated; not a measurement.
{"formula": "Nb4CoAs", "space_group": "P4/mcc", "property": "orbital make-up of the electronic states", "method": {"name": "r²SCAN, with Löwdin's projections of the states", "program": "our DFT code", "known_error": "In our tests on 61 crystals, our DFT code and VASP agreed within 0.05 eV on a centre and 1 point on a share nine times in ten, but another choice of orbitals often changes a share by 10 to 60% of itself, and typically moves a centre by 0.1 eV, or by 0.3 for an early metal's d and 0.7 for a metal's p."}, "notes": ["Our DFT code projects the states on free atoms' orbitals, made orthogonal by Löwdin's method, and our own script averages over energy, so counts and shares are approximate.", "A shell's centre is the mean energy of the middle 80% of its filled states, over all its element's atoms, and its marks are the means around their 10% and 90% points. Its count includes its share of the bonds, so a formally empty shell has one too.", "Energies are from the Fermi level, and states are counted down to −12 eV, or −17 for Nb 4d, As 4s and As 4p. A shell may have gaps between its marks, so its centre is a mean and needn't be a level. Weight in a distant band can pull a mark far out, and the centre too.", "Densities of states are of both spins, and are converged to about 5%, except beside narrow peaks and in dips. Those at the Fermi level are averaged over about 0.1 eV, so beside a steep edge they take in its tail.", "The rest of the states lies in shells that aren't named, such as most elements' outer s, or in no orbital, as between the atoms. Most metals' empty p shells aren't projected on, so their neighbours' counts and shares take in part of that weight.", "The remaining notes are on the crystal's structure and ground state.", "r²SCAN puts the magnetic metals Cr, Fe and Co too low in energy beside many of their compounds, so one that has been made can seem unstable, most of all where that element is among its competing phases."], "values": {"filled_shells": {"Nb 4d": {"electrons_per_atom": 4.3, "centre_eV": -2.17, "lower_mark_eV": -4.6, "upper_mark_eV": -0.5}, "Co 3d": {"electrons_per_atom": 7.8, "centre_eV": -2.32, "lower_mark_eV": -3.5, "upper_mark_eV": -0.8}, "As 4s": {"electrons_per_atom": 1.5, "centre_eV": -12.48, "lower_mark_eV": -14.6, "upper_mark_eV": -6.0}, "As 4p": {"electrons_per_atom": 3.5, "centre_eV": -4.99, "lower_mark_eV": -8.3, "upper_mark_eV": -2.1}}, "states_at_the_fermi_level_per_eV_per_atom": 0.54, "mean_states_per_eV_per_atom_in_ranges_from_the_fermi_level": {"−1.5 to 0 eV": 1.03, "−0.3 to 0 eV": 0.84, "0 to 0.3 eV": 0.56, "0 to 1.5 eV": 0.75}, "shares_at_the_fermi_level_percent": {"Nb 4d": 73, "Co 3d": 14, "As 4p": 1, "As 4s": 1, "the rest": 11}, "states_at_the_fermi_level_per_eV_per_atom_of_its_element": {"Nb 4d": 0.59, "Co 3d": 0.46, "As 4s": 0.018, "As 4p": 0.044}}, "structure": {"cell": {"a": 6.208, "c": 5.079}, "sites": [["Nb", "8m", 0.1478, 0.329, 0], ["Co", "2a", 0, 0, 0.25], ["As", "2c", 0.5, 0.5, 0.25]], "relaxed_in": "r²SCAN", "starting_structure": "a calculated one from the Alexandria database"}, "ground_state": {"method": "r²SCAN", "program": "our DFT code", "energy_above_hull_meV_per_atom": 74, "magnetic_order": "none"}, "notes_on_the_results": {"notes": ["Within 1.5 eV of the Fermi level the density of states, per eV and atom and averaged over about 0.1 eV, is highest (1.47) at −1.25 eV. Within 1.5 eV of the Fermi level it is lowest (0.48) at +0.85 eV."]}, "run_times": {"this_property": ["Our DFT code, r²SCAN single point with density of states (12 atoms, 252 k-points, 1,573-point k-mesh for the density of states): 22 s on 16 vCPUs (Intel Xeon)."]}}